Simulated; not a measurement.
{"formula": "SrClF", "space_group": "P4/nmm", "property": "formation and cohesive energy", "units": {"formation energy": "eV per atom", "cohesive energy": "eV per atom"}, "notes": ["The measured volume is a single paper's, mostly at room temperature, and other papers' can differ from it by 1 or 2%.", "These energies are for 0 K, without zero-point motion, and without spin–orbit coupling unless their method names it.", "The starting structure is a measured one from the Crystallography Open Database, with 6 atoms in the primitive cell.", "A method without structure_from relaxed the crystal itself. Its time sums all of its runs on this crystal, with any search of magnetic orders. A method with structure_from starts from that ground state, whose runs its time leaves out, and so does one with relaxed_again_from, which then relaxes the crystal by its own method. Runs on elements and free atoms, which many crystals share, are mostly left out too. Machines differ, so like runs' times can differ severalfold. K-points are counted before symmetry."], "calculated": {"the local density approximation": [{"method": "LDA", "program": "our DFT code", "notes": ["Its PAW files were made for PBE, and in tests two programs' LDA formation energies typically differed by 0.01 eV per atom, and by 0.02 in oxides."], "values": {"formation energy": -3.544}, "volume_above_measured_percent": -7.3, "vCPU_hours": 0.024, "longest_run": "Our DFT code, LDA relaxation (6 atoms, 72 k-points, 6 steps): 5 s on 4 vCPUs (Intel Xeon)"}], "GGAs": [{"method": "BLYP", "program": "our DFT code", "values": {"formation energy": -3.364}, "volume_above_measured_percent": 7.6, "vCPU_hours": 0.026, "longest_run": "Our DFT code, BLYP relaxation (6 atoms, 72 k-points, 7 steps): 6 s on 4 vCPUs (Intel Xeon)"}, {"method": "PBE", "program": "our DFT code", "values": {"formation energy": -3.264}, "volume_above_measured_percent": 3.4, "vCPU_hours": 0.023, "longest_run": "Our DFT code, PBE relaxation (6 atoms, 72 k-points, 5 steps): 5 s on 4 vCPUs (Intel Xeon)"}, {"method": "PBEsol", "program": "our DFT code", "values": {"formation energy": -3.314}, "volume_above_measured_percent": -2.6, "vCPU_hours": 0.024, "longest_run": "Our DFT code, PBEsol relaxation (6 atoms, 72 k-points, 8 steps): 5 s on 4 vCPUs (Intel Xeon)"}, {"method": "revPBE", "program": "our DFT code", "values": {"formation energy": -3.134}, "volume_above_measured_percent": 8.3, "vCPU_hours": 0.024, "longest_run": "Our DFT code, revPBE relaxation (6 atoms, 72 k-points, 7 steps): 5 s on 4 vCPUs (Intel Xeon)", "notes_on_the_results": {"notes": ["Its formation energy is from fcc Sr (space group Fm-3m, ferromagnetic in revPBE, unlike the real metal), Cl₂ molecules and F₂ molecules."]}}, {"method": "RPBE", "program": "our DFT code", "values": {"formation energy": -3.138}, "volume_above_measured_percent": 10.0, "vCPU_hours": 0.026, "longest_run": "Our DFT code, RPBE relaxation (6 atoms, 72 k-points, 7 steps): 6 s on 4 vCPUs (Intel Xeon)", "notes_on_the_results": {"notes": ["Its formation energy is from fcc Sr (space group Fm-3m, ferromagnetic in RPBE, unlike the real metal), Cl₂ molecules and F₂ molecules."]}}], "GGAs with dispersion forces": [{"method": "BEEF-vdW", "program": "VASP 6.6.1", "values": {"formation energy": -3.441}, "volume_above_measured_percent": 6.5}, {"method": "optB86b-vdW", "program": "VASP 6.6.1", "values": {"formation energy": -3.5}, "volume_above_measured_percent": -0.7}, {"method": "optB88-vdW", "program": "VASP 6.6.1", "values": {"formation energy": -3.575}, "volume_above_measured_percent": 0.1}, {"method": "PBE+D3", "program": "our DFT code", "values": {"formation energy": -3.398}, "volume_above_measured_percent": 0.0, "vCPU_hours": 0.024, "longest_run": "Our DFT code, PBE+D3 relaxation (6 atoms, 72 k-points, 6 steps): 5 s on 4 vCPUs (Intel Xeon)"}, {"method": "rev-vdW-DF2", "program": "VASP 6.6.1", "values": {"formation energy": -3.468}, "volume_above_measured_percent": -0.4}, {"method": "revPBE+D3", "program": "our DFT code", "values": {"formation energy": -3.382}, "volume_above_measured_percent": 1.3, "vCPU_hours": 0.027, "longest_run": "Our DFT code, revPBE+D3 relaxation (6 atoms, 72 k-points, 5 steps): 6 s on 4 vCPUs (Intel Xeon)"}, {"method": "rVV10", "program": "VASP 6.6.1", "values": {"formation energy": -3.496}, "volume_above_measured_percent": 1.1}, {"method": "vdW-DF-cx", "program": "VASP 6.6.1", "values": {"formation energy": -3.435}, "volume_above_measured_percent": -1.6}, {"method": "vdW-DF2", "program": "VASP 6.6.1", "values": {"formation energy": -3.625}, "volume_above_measured_percent": 6.4}, {"method": "vdW-DF3-opt2", "program": "VASP 6.6.1", "values": {"formation energy": -3.5}, "volume_above_measured_percent": -1.5}], "meta-GGAs": [{"method": "LAK", "program": "VASP 6.6.1", "values": {"formation energy": -3.696}, "volume_above_measured_percent": 1.4}, {"method": "MS2", "program": "VASP 6.6.1", "values": {"formation energy": -3.338}, "volume_above_measured_percent": -0.2}, {"method": "revTPSS", "program": "VASP 6.6.1", "notes": ["In our tests this functional took one or more elements, which it isn't run on, to energies that seem too low by over 0.1 eV per atom. A compound could do the same."], "values": {"formation energy": -3.3}, "volume_above_measured_percent": 0.6}, {"method": "r²SCAN", "program": "our DFT code", "values": {"formation energy": -3.609, "cohesive energy": 4.93}, "volume_above_measured_percent": 0.2, "vCPU_hours": 0.03, "longest_run": "Our DFT code, r²SCAN relaxation (6 atoms, 72 k-points, 5 steps): 7 s on 4 vCPUs (Intel Xeon)", "notes_on_the_results": {"notes": ["Its formation energy is from fcc Sr (space group Fm-3m, ferromagnetic in r²SCAN, unlike the real metal; the moments lower it by about 8 meV per atom), Cl₂ molecules and F₂ molecules."]}}, {"method": "r²SCAN", "program": "VASP 6.6.1", "values": {"formation energy": -3.612, "cohesive energy": 4.91}, "volume_above_measured_percent": 0.2, "notes_on_the_results": {"notes": ["Its formation energy is from fcc Sr (space group Fm-3m, ferromagnetic in r²SCAN, unlike the real metal; the moments lower it by about 8 meV per atom), Cl₂ molecules and F₂ molecules."]}}, {"method": "r²SCAN+D3", "program": "our DFT code", "values": {"formation energy": -3.677}, "volume_above_measured_percent": -1.2, "vCPU_hours": 0.029, "longest_run": "Our DFT code, r²SCAN+D3 relaxation (6 atoms, 72 k-points, 6 steps): 6 s on 4 vCPUs (Intel Xeon)", "notes_on_the_results": {"notes": ["Its formation energy is from fcc Sr (space group Fm-3m, ferromagnetic in r²SCAN+D3, unlike the real metal; the moments lower it by about 8 meV per atom), Cl₂ molecules and F₂ molecules."]}}, {"method": "r²SCAN+D4", "program": "our DFT code", "values": {"formation energy": -3.653}, "volume_above_measured_percent": -0.6, "vCPU_hours": 0.027, "longest_run": "Our DFT code, r²SCAN+D4 relaxation (6 atoms, 72 k-points, 6 steps): 6 s on 4 vCPUs (Intel Xeon)", "notes_on_the_results": {"notes": ["Its formation energy is from fcc Sr (space group Fm-3m, ferromagnetic in r²SCAN+D4, unlike the real metal; the moments lower it by about 8 meV per atom), Cl₂ molecules and F₂ molecules."]}}, {"method": "r²SCAN+rVV10", "program": "our DFT code", "values": {"formation energy": -3.683, "cohesive energy": 5.06}, "volume_above_measured_percent": -1.6, "vCPU_hours": 0.028, "longest_run": "Our DFT code, r²SCAN+rVV10 relaxation (6 atoms, 72 k-points, 6 steps): 6 s on 4 vCPUs (Intel Xeon)", "notes_on_the_results": {"notes": ["Its formation energy is from fcc Sr (space group Fm-3m, ferromagnetic in r²SCAN+rVV10, unlike the real metal; the moments lower it by about 8 meV per atom), Cl₂ molecules and F₂ molecules."]}}, {"method": "SCAN", "program": "VASP 6.6.1", "values": {"formation energy": -3.609}, "volume_above_measured_percent": -1.7, "notes_on_the_results": {"notes": ["Its formation energy is from fcc Sr (space group Fm-3m, ferromagnetic in SCAN, unlike the real metal), Cl₂ molecules and F₂ molecules."]}}], "hybrid functionals": [{"method": "B3LYP", "program": "our DFT code", "values": {"formation energy": -3.538}, "volume_above_measured_percent": 4.6, "vCPU_hours": 0.11, "longest_run": "Our DFT code, B3LYP relaxation (6 atoms, 32 k-points, 6 steps): 10 s on 16 vCPUs (AMD EPYC)"}, {"method": "HSE06", "program": "our DFT code", "values": {"formation energy": -3.414}, "volume_above_measured_percent": 1.4, "vCPU_hours": 0.11, "longest_run": "Our DFT code, HSE06 relaxation (6 atoms, 32 k-points, 5 steps): 12 s on 16 vCPUs (Intel Xeon)", "notes_on_the_results": {"notes": ["Its formation energy is from fcc Sr (space group Fm-3m, ferromagnetic in the lowest state that our search found in HSE06, unlike the real metal; the moments lower it by about 5 meV per atom), Cl₂ molecules and F₂ molecules."]}}, {"method": "HSE06+D3", "program": "our DFT code", "values": {"formation energy": -3.575}, "volume_above_measured_percent": -2.8, "vCPU_hours": 0.1, "longest_run": "Our DFT code, HSE06+D3 relaxation (6 atoms, 32 k-points, 5 steps): 9 s on 16 vCPUs (AMD EPYC)", "notes_on_the_results": {"notes": ["Its formation energy is from fcc Sr (space group Fm-3m, ferromagnetic in the lowest state that our search found in HSE06+D3, unlike the real metal; the moments lower it by about 5 meV per atom), Cl₂ molecules and F₂ molecules."]}}, {"method": "HSEsol", "program": "our DFT code", "values": {"formation energy": -3.472}, "volume_above_measured_percent": -3.0, "vCPU_hours": 0.17, "longest_run": "Our DFT code, HSEsol relaxation (6 atoms, 32 k-points, 5 steps): 23 s on 16 vCPUs (Intel Xeon)", "notes_on_the_results": {"notes": ["Its formation energy is from fcc Sr (space group Fm-3m, ferromagnetic in the lowest state that our search found in HSEsol, unlike the real metal), Cl₂ molecules and F₂ molecules."]}}, {"method": "PBE0", "program": "our DFT code", "values": {"formation energy": -3.435}, "volume_above_measured_percent": 1.1, "vCPU_hours": 0.21, "longest_run": "Our DFT code, PBE0 relaxation (6 atoms, 32 k-points, 5 steps): 31 s on 16 vCPUs (Intel Xeon)"}, {"method": "r²SCAN0", "program": "our DFT code", "values": {"formation energy": -3.671}, "volume_above_measured_percent": -0.7, "vCPU_hours": 0.14, "longest_run": "Our DFT code, r²SCAN0 relaxation (6 atoms, 32 k-points, 5 steps): 15 s on 16 vCPUs (AMD EPYC)", "notes_on_the_results": {"notes": ["Its formation energy is from fcc Sr (space group Fm-3m, ferromagnetic in the lowest state that our search found in r²SCAN0, unlike the real metal), Cl₂ molecules and F₂ molecules."]}}, {"method": "r²SCANh", "program": "our DFT code", "values": {"formation energy": -3.635}, "volume_above_measured_percent": -0.1, "vCPU_hours": 0.11, "longest_run": "Our DFT code, r²SCANh relaxation (6 atoms, 32 k-points, 4 steps): 8 s on 16 vCPUs (AMD EPYC)", "notes_on_the_results": {"notes": ["Its formation energy is from fcc Sr (space group Fm-3m, ferromagnetic in the lowest state that our search found in r²SCANh, unlike the real metal; the moments lower it by about 15 meV per atom), Cl₂ molecules and F₂ molecules."]}}]}, "without_a_value": [{"methods": ["AM05 in VASP"], "why": "It ran, and gave no value of this that we count. Its report says: Elemental Cl couldn't be calculated in AM05, so there is no formation energy."}, {"methods": ["OFR2 in VASP"], "why": "Our set-up doesn't run it."}]}